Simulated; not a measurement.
{"formula": "Sc6NbO12", "space_group": "R-3", "property": "band gap", "method": {"name": "HSE06, without phonons or spin–orbit coupling", "program": "dft", "known_error": "In our tests HSE06 and r²SCAN disagreed on which magnets are half-metals, as on Co₂MnSi and Co₂FeSi, and we have no test of one spin's gap against measurement."}, "notes": ["HSE06 exaggerates a metal's splitting of the spins, and can make a half-metal of one that really has no such gap, or no moments.", "The calculation keeps the crystal's symmetry, so it could miss a gap that needs orbitals or charges to order, or atoms to pair.", "The remaining notes are on the crystal's structure and ground state.", "Without a U, r²SCAN can turn an insulating oxide or halide with moments into a metal.", "r²SCAN can give a metal moments that are too large, or that the real one lacks, and can choose the wrong order."], "caution": "The crystal's structure or ground state is in some doubt; see the notes after the results.", "values": {"band_gap_eV": 0.0, "gap_of_one_spin_eV": 5.3, "sizes_of_the_largest_moments_within_atomic_spheres_μB": {"O": 0.11}}, "structure": {"cell": {"a": 9.28, "c": 8.731}, "sites": [["Sc", "18f", 0.0352, 0.2516, 0.642], ["Nb", "3a", 0, 0, 0], ["O", "18f", 0.0263, 0.1935, 0.8803], ["O", "18f", 0.026, 0.2146, 0.394]], "relaxed_in": "r²SCAN", "starting_structure": "a calculated one from the Alexandria database"}, "ground_state": {"method": "r²SCAN", "program": "dft", "energy_above_hull_meV_per_atom": 72, "band_gap_eV": 0.0, "magnetic_order": "ferromagnetic", "kind_of_order_is_decided_in_this_method": false}, "notes_on_the_results": {"notes": ["It is a half-metal in HSE06: the majority spin has a gap of 5.30 eV, with the Fermi level about 0.3 eV above the gap's lower edge.", "In r²SCAN it isn't a half-metal.", "The remaining notes are on the crystal's structure and ground state.", "The magnetic order is undecided, since the lowest states are too close to rank with confidence.", "The ground state's Fermi level lies about 0.2 eV below a gap of about 4.0 eV, with 1 hole between them for every 19 atoms."]}, "run_times": {"this_property": ["HSE06 single point with band energies (19 atoms, 81 k-points, bands at 7 k-points, spin-polarised): 50 min on 16 vCPUs (AMD EPYC).", "PBEsol+U single point (19 atoms, 3×3×3 k-mesh, spin-polarised): 7 s on 4 vCPUs (AMD EPYC).", "HSE06 single point (19 atoms, 81 k-points, spin-polarised): 29 min on 16 vCPUs (AMD EPYC).", "Together these used 21 vCPU-hours."]}}